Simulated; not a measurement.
{"formula": "Sr12Au5N2", "space_group": "C2/m", "property": "relaxed structure and formation energy", "method": {"name": "r²SCAN", "program": "dft", "known_error": "On alloys and other crystals with few anions or none in our tests, it missed measured formation enthalpies by 0.05 eV per atom and volumes by 1.5% on average. Its competing phases and elements may have used any of our builds. Put on one zero, their energies agreed within 0.13 meV per atom in nine of ten, but about one magnetic run in fifty ended in another state."}, "notes": ["A learned potential took the relaxation's first steps, and DFT finished it. No distortion of lower symmetry was looked for, except any that an order of spins or orbitals brings, so the crystal may be unstable against one.", "The values with spin–orbit coupling rest on a further run, with no atom moved. All the others leave it out.", "The hull is built from a list of measured and predicted phases of these elements, in the same method. Most of those were relaxed by a learned potential and then loosely by DFT, which in a few left the potential's cell as it was.", "In our tests the cohesive energies of 22 transition metals missed by 0.4 eV per atom on average, and a compound carries its elements' errors in proportion.", "The states at the Fermi level are averaged over about 0.1 eV.", "A label such as Sr1 counts that element's sites, in the structure's order.", "The formation energy is relative to fcc Sr (ferromagnetic in r²SCAN, unlike the real metal; the moments lower that metal by about 8 meV per Sr atom), fcc Au and N₂ molecules.", "Our list of phases has no other structure of this formula, so none was compared."], "structure": {"cell": {"a": 17.096, "b": 7.978, "c": 9.829, "beta": 106.86}, "sites": [["Sr", "4i", 0.0024, 0, 0.3224], ["Sr", "4i", 0.4999, 0, 0.6842], ["Sr", "8j", 0.1493, 0.2493, 0.0725], ["Sr", "8j", 0.1592, 0.2577, 0.5819], ["Au", "2a", 0, 0, 0], ["Au", "4i", 0.307, 0, 0.1484], ["Au", "4i", 0.3102, 0, 0.6601], ["N", "4h", 0, 0.2456, 0.5]], "relaxed_in": "r²SCAN", "before_relaxation": {"source": "a calculated one from the Alexandria database", "space_group": "C2/m", "cell": {"a": 17.269, "b": 8.038, "c": 9.896, "beta": 106.78}, "sites": [["Sr", "4i", 0.0024, 0, 0.3226], ["Sr", "4i", 0.4998, 0, 0.6844], ["Sr", "8j", 0.1492, 0.2493, 0.0718], ["Sr", "8j", 0.1584, 0.2568, 0.5819], ["Au", "2a", 0, 0, 0], ["Au", "4i", 0.3065, 0, 0.1487], ["Au", "4i", 0.3102, 0, 0.6602], ["N", "4h", 0, 0.2449, 0.5]]}}, "values": {"formation_energy_eV_per_atom": -0.63, "energy_above_hull_meV_per_atom": 43, "cohesive_energy_eV_per_atom": 3.17, "band_gap_eV": 0.0, "states_at_fermi_level_per_eV_per_atom": 0.39, "unenhanced_sommerfeld_coefficient_mJ_per_K2_per_mol_of_atoms": 0.91, "density_g_per_cm3": 5.34, "volume_Å3_per_atom": 33.76, "magnetic_order": "none", "formation_energy_with_spin_orbit_eV_per_atom": -0.635, "band_gap_with_spin_orbit_eV": 0.0, "states_at_fermi_level_with_spin_orbit_per_eV_per_atom": 0.4, "dimensions_of_bonding": 3, "is_polar": false, "nearest_neighbours_Å": {"Sr–N": 2.61, "Sr–Au": 3.15}, "neighbours": {"Sr1": "2 N at 2.63 Å (96° apart) and 1 Au at 3.16 Å", "Sr2": "2 N at 2.72 Å (97° apart) and 2 Au at 3.18 and 3.23 Å", "Sr3": "4 Au at 3.15 to 3.26 Å and 4 Sr (2 at 3.98, 1 at 4.00 and 1 at 4.09 Å)", "Sr4": "1 N at 2.61 Å, 3 Au (1 at 3.20, 1 at 3.21 and 1 at 3.22 Å) and 7 Sr at 3.71 to 3.98 Å", "Au1": "6 Sr (4 at 3.15 and 2 at 3.16 Å) [octahedron, angles 78 to 102°]", "Au2 and Au3": "7 Sr at 3.18 to 3.26 Å", "N": "6 Sr (2 at 2.61, 2 at 2.63 and 2 at 2.72 Å) [NSr₆ octahedron, angles 83 to 96°]"}, "shortest_distances_of_other_pairs_Å": {"Sr–Sr": 3.52}, "lowest_mixture_of_other_formulas": [{"formula": "Sr3Au2", "space_group": "R-3", "share_of_atoms": 0.526, "formation_energy_eV_per_atom": -0.693, "structure_is_from": "the Materials Project"}, {"formula": "Sr2N", "space_group": "R-3m", "share_of_atoms": 0.316, "formation_energy_eV_per_atom": -0.683, "structure_is_from": "the Materials Project"}, {"formula": "Sr2Au", "space_group": "Pbca", "share_of_atoms": 0.158, "formation_energy_eV_per_atom": -0.59, "structure_is_by_analogy": true}], "energy_above_that_mixture_meV_per_atom": 43}, "notes_on_the_results": {"notes": ["No moments survive from a start with parallel spins."]}, "run_times": {"relaxation_and_ground_state": ["The learned potential PET-MAD, first guess at the structure, which DFT may not use (19 atoms): 14 s on 4 vCPUs (Intel Xeon).", "r²SCAN single point (19 atoms, 15 k-points, spin-polarised): 57 s on 4 vCPUs (AMD EPYC).", "r²SCAN single point, 3 runs (19 atoms): from 13 s (135 k-points) to 15 s (50 k-points, light settings) on 16 vCPUs, summing to 43 s.", "r²SCAN relaxation (19 atoms, 60 k-points, 5 steps): 31 s on 16 vCPUs (Intel Xeon).", "r²SCAN single point with band energies (19 atoms, 75 k-points, bands at 115 k-points): 26 s on 16 vCPUs (AMD EPYC).", "r²SCAN single point with density of states (19 atoms, 36 k-points, 288-point k-mesh for the density of states): 22 s on 16 vCPUs (AMD EPYC).", "r²SCAN+SOC single point with density of states (19 atoms, 36 k-points, 288-point k-mesh for the density of states): 59 s on 16 vCPUs (AMD EPYC).", "Together these used 53 vCPU-minutes."]}}